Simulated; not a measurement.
{"formula": "Pr3IrO7", "space_group": "Cmcm", "property": "electric field gradients and quadrupole couplings", "method": {"name": "r²SCAN", "program": "our DFT code", "known_error": "These runs use our DFT code's usual PAW data, as the ground state did."}, "notes": ["The gradients are for atoms at rest. Vzz is the tensor's principal value of largest size. A coupling is the size of eQVzz/h, for the isotope's tabulated quadrupole moment Q (Stone, IAEA, INDC(NDS)-0833, 2021). A site's number counts its element's sites in the structure's order.", "Spin–orbit coupling is left out, which can move the gradients at and beside Ir. In our tests it moved some heavy elements' by next to nothing, and Bi's in Bi₂Se₃ by over half.", "The gradients are those of the magnetic state, whose order, uneven filling of the orbitals or slight distortion can give a site a gradient or an asymmetry that the structure's symmetry forbids. Where it makes a site's atoms differ, the largest is given. An NQR line leaves out the hyperfine field of that order, which would split it.", "The gradient at Ir depends on how its open d shell is filled, which spin–orbit coupling, left out here, can change. In our tests on four salts of Fe with nearly degenerate d orbitals, the splittings were mostly 1.6 to 3 times too large.", "Any hyperfine field from the 4f moments of Pr is left out.", "The remaining notes are on the crystal's structure and ground state.", "A real form can lie above another if it is made at high pressure or temperature. DFT can also misrank two forms, as r²SCAN puts rutile above anatase, and hcp Co above bcc.", "Pr is calculated as trivalent, with its 4f electrons held in the core, so their moment and levels are left out. Its PAW file is pslibrary's, regenerated with an added f projector that was set by agreement with VASP.", "Pr's filled 4f level can really lie above the anions' bands, and narrow the gap greatly.", "The ground state's values with spin–orbit coupling are our DFT code's without it, plus the changes that VASP finds in r²SCAN, since our DFT code can't add it with our PAW files that hold 4f electrons in the core.", "The magnetic orders were compared without spin–orbit coupling, which is strong on Ir, and can change which is lowest.", "r²SCAN can choose the wrong magnetic order, or give one to a crystal that really has none."], "caution": "Some of these results are doubtful; see the notes after them.", "values": {"sites": {"Pr1": {"Vzz_1e21_V_per_m2": null}, "Pr2": {"Vzz_1e21_V_per_m2": null}, "Ir": {"Vzz_1e21_V_per_m2": -31.0, "asymmetry": 0.91, "Vzz_axis": "along b", "isotope": "191Ir", "quadrupole_coupling_size_MHz": 611, "highest_NQR_line_MHz": 345}, "O1": {"Vzz_1e21_V_per_m2": 10.7, "asymmetry": 0.19, "isotope": "17O", "quadrupole_coupling_size_MHz": 6.62, "highest_NQR_line_MHz": 1.97}, "O2": {"Vzz_1e21_V_per_m2": -1.42, "asymmetry": 0.96, "isotope": "17O", "quadrupole_coupling_size_MHz": 0.881, "highest_NQR_line_MHz": 0.235}, "O3": {"Vzz_1e21_V_per_m2": 7.41, "asymmetry": 0.3, "isotope": "17O", "quadrupole_coupling_size_MHz": 4.59, "highest_NQR_line_MHz": 1.35}}}, "structure": {"cell": {"a": 11.129, "b": 7.445, "c": 7.567}, "sites": [["Pr", "4a", 0, 0, 0], ["Pr", "8g", 0.2204, 0.3112, 0.25], ["Ir", "4b", 0, 0.5, 0], ["O", "4c", 0, 0.4098, 0.25], ["O", "8g", 0.131, 0.0278, 0.25], ["O", "16h", 0.1254, 0.3184, 0.541]], "relaxed_in": "r²SCAN", "starting_structure": "a calculated one from the Materials Project"}, "ground_state": {"method": "r²SCAN", "program": "our DFT code", "energy_above_hull_meV_per_atom": 6, "magnetic_order_without_4f_moments": "antiferromagnetic"}, "notes_on_the_results": {"notes": ["In 10²¹ V/m², Vzz comes out as +26.0 (asymmetry 0.86) at Pr1 and −22.6 (asymmetry 0.65) at Pr2. That isn't given as a value, since the 4f electrons are frozen as a round shell, which leaves out their own gradient.", "By Löwdin's projections in our DFT code, Ir's d orbitals hold 6.76 electrons, and dxy + dx²−y² − (dxz + dyz)/2 − dz² is −0.23, with z along the axis of Vzz. These counts move charge from anions to cations, so they compare only between sites with like neighbours, and to about 0.03 electron. A positive imbalance makes Vzz more positive, but uneven p orbitals, which aren't counted, often outweigh it.", "The gradient at Ir is less sure than the known error says.", "Where the asymmetry is near 1, Vzz's sign and axis say little.", "The remaining notes are on the crystal's structure and ground state.", "The crystal lies 6 meV per atom above another structure of this formula, one built by analogy with a form of Pr₃MoO₇, in space group P2_12_12_1.", "The ground state's band edges weren't searched for again with spin–orbit coupling, so its gap with that may be too wide.", "Without a U, the gap in r²SCAN of a compound with moments on an open d shell can be several times too narrow.", "By the formula's charges, its Ir has four 5d electrons, and in an octahedron spin–orbit coupling usually leaves such an ion with no moment (J = 0). So the real crystal may well have no moments on Ir, and no order of them. In our tests K₂OsBr₆ and Ba₂YIrO₆ kept their moments even with the coupling, though both are really non-magnetic (Warzanowski et al., doi:10.1103/PhysRevB.108.125120, 2023; and Hammerath et al., arXiv:1707.06027, 2017)."]}, "run_times": {"this_property": ["Our DFT code, r²SCAN single point with electric field gradients (44 atoms, 160 k-points, spin-polarised): 4.4 min on 16 vCPUs (Intel Xeon).", "Our DFT code, r²SCAN single point (44 atoms, 160 k-points, spin-polarised): 2.4 min on 16 vCPUs (AMD EPYC).", "Together these used 1.8 vCPU-hours."]}}